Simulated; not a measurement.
{"material": "amorphous SiO₂/largely crystalline HfO₂ with an oxide layer of 50% Lu and 50% Yb", "family": "dipole layers between amorphous silica and largely crystalline hafnia", "design": {"dopant": "Lu", "codopant": "Yb", "share": 50}, "added_cations_1e14_per_cm2": {"Lu": 3.63, "Yb": 3.63}, "method": "Learned potentials made this structure. NEP89 quenched the two films, and PET-MAD relaxed them, and then, with every mass set to 25 u, melted the middle of the stack at 5000 K, held it at 3200 K for 4.5 ps, cooled it to 1400 K in 9 ps and then to 100 K, and relaxed it. r²SCAN in VASP at 420 eV (PAW, Γ point, dipole correction) then relaxed it for up to 12 steps, towards 0.12 eV/Å. Atoms tagged 0 stayed where the potentials put them, and those tagged 2 moved as one body. A threshold shift is the vacuum step of a blank, which is the same stack with a layer of HfO₂, less this stack's. The learned potential is poor for open 4f shells, so it melted Lu in place of Yb, and only the DFT relaxation tells the two apart. There Yb is trivalent, with its 4f electrons held in the core, so their levels are left out of the gap. Our DFT code has no PAW file of Eu, Gd or Yb with 4f in the core, so VASP calculated these cells. The undoped ones are our DFT code's.", "check_against_measurements": "This method missed its check: for six elements, differences between mean shifts were 0.32 V off, where 0.25 was allowed and predicting no change gives 0.44. That supports a large change's direction, and not its size. The other quantities are unchecked. No measured shift was compared for Lu. No measured shift was compared for Yb.", "limits": "There is no silicon channel, gate metal or fixed charge, and the layer was put at the interface by hand. The potentials have no explicit long-range electrostatics. PET-MAD's energies favour large dipoles more than r²SCAN's do, so it probably exaggerates differences between layers. The slab's free faces can set its gap. The melt's height is fixed by an assumed volume for each oxide, which the added thickness mostly repeats.", "note": "This is one small glass. Its step scatters from glass to glass by 0.6 to 1.2 V, depending on the layer, so only the mean of many is a prediction. A state's shares are of its weight inside VASP's PAW spheres, and another division would give other shares.", "zero_of_the_shifts": "The blank only adds HfO₂ to HfO₂, which should shift nothing, yet its vacuum step lies 0.26 ± 0.05 V from that of the stack with no layer, for an unknown cause. So the zero of these shifts is unsure by about that much, and those from the blank were mostly more negative than the measured ones.", "threshold_shift_of_all_cells_V": {"mean": -0.288, "standard_error": 0.083, "cells": 128, "mean_from_the_stack_with_no_layer": -0.023}, "r2SCAN": {"vacuum_step_hafnia_less_silica_eV": -0.479, "slab_gap_eV": 3.999, "highest_filled_state_shares": {"O": 0.92, "Si": 0.0, "Hf": 0.04, "Yb": 0.03, "Lu": 0.01}, "lowest_empty_state_shares": {"O": 0.13, "Si": 0.0, "Hf": 0.84, "Yb": 0.02, "Lu": 0.0}, "threshold_shift_V": -0.873, "largest_force_left_eV_per_angstrom": 0.991, "dopants": {"Lu": {"effective_coordination_number": 5.52, "oxygen_bond_angstrom": 2.197, "share_of_its_oxygens_on_Si": 0.2, "share_of_its_oxygens_on_Hf": 0.65}, "Yb": {"effective_coordination_number": 4.83, "oxygen_bond_angstrom": 2.18, "share_of_its_oxygens_on_Si": 0.16, "share_of_its_oxygens_on_Hf": 0.74}}, "Si_O_Si_bridges": 45, "oxygens_on_one_Si": 6, "O_O_bonds": 0}, "structure_from_the_learned_potentials": {"cell_angstrom": [10.5, 10.5, 29.0], "elements": "O O O O Si O O Si O Si O Si O O O O O Si Si O O Si Si Si O Si O O O Si O O O Si Si O O O Si O Si O O Si O Si O O Si O O O O O Si O O O O O O Si O Si Si O O O Si O O Si O O Hf O O O O O Hf O Hf Hf O O O Hf Hf O Hf Hf O O Hf Hf O O O O O O O O O Hf O O Hf Hf O O O O O O O Hf O O O Hf Hf Hf O Hf Hf O O O Hf O O O Hf O O O Hf O Hf O Hf O O O Yb Lu O Lu Yb O Lu Yb O O Lu O O O O O Yb O", "tags": "11101010110011101010101001111111010100000111000000000001100111001111000111221212221211212222211111112212122121221211212111211122221221122111212211111111111111111111", "positions_angstrom": [[2.644, 6.026, 11.519], [7.777, 8.03, 9.906], [9.844, 1.076, 11.917], [5.884, 2.443, 5.544], [10.161, 0.72, 10.326], [0.564, 1.267, 5.458], [7.215, 1.722, 12.017], [8.22, 1.629, 8.344], [8.894, 5.834, 9.168], [3.734, 5.506, 10.411], [4.979, 0.571, 7.309], [3.121, 4.092, 7.726], [5.683, 10.103, 12.416], [0.343, 9.846, 9.696], [9.801, 5.919, 15.252], [8.508, 2.124, 5.304], [8.857, 8.312, 12.364], [9.2, 8.319, 5.921], [1.367, 8.669, 9.052], [8.0, 7.351, 5.315], [5.701, 0.788, 9.988], [5.835, 0.018, 8.562], [5.861, 8.736, 13.238], [1.862, 1.843, 8.821], [3.276, 1.653, 5.675], [4.28, 7.975, 9.02], [8.699, 1.287, 9.846], [3.053, 5.051, 9.026], [0.085, 5.355, 11.216], [1.102, 6.583, 11.357], [8.788, 3.555, 10.865], [0.932, 7.411, 9.982], [7.012, 6.582, 7.592], [9.078, 5.133, 10.638], [3.934, 6.487, 6.213], [2.962, 8.867, 9.412], [9.583, 1.3, 7.54], [5.411, 6.386, 5.519], [4.66, 1.943, 6.493], [0.157, 7.94, 5.272], [6.974, 6.236, 5.99], [4.532, 8.09, 13.96], [3.132, 2.039, 9.837], [8.701, 2.38, 12.025], [1.915, 0.639, 7.729], [9.534, 1.0, 5.937], [1.792, 3.168, 7.858], [2.84, 7.321, 5.354], [8.152, 7.243, 8.552], [7.395, 0.229, 8.156], [2.162, 9.77, 5.468], [4.149, 7.168, 7.655], [7.429, 4.682, 5.672], [3.195, 5.057, 6.438], [1.643, 8.293, 5.851], [4.59, 1.842, 12.06], [4.625, 6.828, 10.127], [9.048, 9.944, 5.67], [7.467, 2.858, 7.586], [8.044, 5.925, 11.592], [4.377, 4.162, 11.007], [5.856, 0.974, 11.6], [4.41, 3.12, 7.583], [1.981, 0.748, 6.084], [3.538, 2.753, 11.263], [0.642, 1.876, 9.826], [5.507, 8.978, 8.818], [2.313, 2.994, 12.268], [7.337, 3.072, 5.978], [9.196, 7.953, 7.524], [1.437, 8.235, 7.448], [7.791, 7.53, 11.492], [0.572, 3.146, 15.348], [0.804, 0.897, 19.666], [2.183, 0.541, 23.3], [0.43, 6.94, 23.725], [8.034, 5.707, 18.86], [2.186, 9.788, 21.716], [1.851, 0.925, 14.669], [5.684, 9.795, 21.713], [9.182, 0.542, 23.298], [5.683, 7.268, 21.914], [9.459, 0.102, 19.828], [5.683, 0.545, 23.297], [7.353, 3.245, 20.094], [6.788, 8.963, 14.57], [5.683, 2.018, 21.907], [4.02, 2.418, 17.111], [7.434, 8.382, 22.196], [7.434, 4.499, 23.67], [5.683, 5.794, 23.302], [0.434, 3.127, 22.198], [3.934, 4.498, 23.673], [9.935, 3.988, 17.511], [6.141, 5.472, 17.878], [5.355, 8.617, 16.0], [3.994, 5.838, 19.14], [1.964, 7.444, 15.874], [2.464, 4.931, 14.706], [3.735, 9.59, 16.211], [0.433, 4.497, 23.67], [9.184, 7.263, 21.904], [9.025, 9.532, 18.25], [7.436, 6.942, 23.723], [6.347, 9.291, 17.598], [7.434, 3.132, 22.196], [2.183, 7.26, 21.91], [7.396, 8.319, 20.111], [3.932, 8.38, 22.2], [0.699, 2.219, 17.972], [7.433, 9.749, 23.671], [0.432, 9.747, 23.667], [4.988, 6.895, 16.91], [2.183, 2.01, 21.909], [3.995, 2.654, 15.243], [3.902, 8.61, 19.854], [3.931, 6.94, 23.728], [5.673, 2.226, 19.576], [9.184, 2.013, 21.909], [9.177, 1.904, 18.729], [3.85, 3.118, 20.121], [2.504, 4.662, 19.544], [3.932, 3.131, 22.198], [2.294, 2.902, 14.264], [7.169, 0.574, 19.686], [2.533, 10.3, 19.55], [2.183, 5.791, 23.302], [5.682, 4.546, 21.715], [3.932, 1.69, 23.724], [3.934, 9.749, 23.674], [1.69, 9.924, 16.134], [7.432, 1.692, 23.722], [9.181, 9.791, 21.714], [1.827, 9.175, 18.089], [5.828, 9.512, 19.557], [9.184, 4.54, 21.712], [0.433, 1.688, 23.728], [0.048, 9.458, 14.96], [9.086, 3.98, 19.372], [0.164, 8.703, 20.163], [9.183, 5.793, 23.296], [0.505, 3.56, 19.963], [0.434, 8.377, 22.196], [2.185, 4.539, 21.717], [7.032, 4.875, 16.329], [1.023, 7.329, 12.804], [8.744, 3.959, 15.481], [7.728, 0.648, 17.365], [8.383, 1.795, 15.789], [1.007, 5.261, 16.353], [2.996, 7.393, 18.01], [2.325, 3.658, 17.714], [9.837, 7.73, 14.113], [2.778, 6.843, 14.02], [6.325, 7.66, 12.148], [5.266, 3.744, 18.137], [10.089, 1.167, 14.675], [0.222, 0.75, 16.774], [4.417, 0.572, 19.75], [1.354, 6.072, 18.474], [5.716, 1.439, 17.642], [2.597, 1.122, 17.774], [9.179, 7.613, 19.165], [9.069, 2.941, 13.475]]}, "structure_after_r2SCAN": {"cell_angstrom": [10.5, 10.5, 29.0], "elements": "O O O O Si O O Si O Si O Si O O O O O Si Si O O Si Si Si O Si O O O Si O O O Si Si O O O Si O Si O O Si O Si O O Si O O O O O Si O O O O O O Si O Si Si O O O Si O O Si O O Hf O O O O O Hf O Hf Hf O O O Hf Hf O Hf Hf O O Hf Hf O O O O O O O O O Hf O O Hf Hf O O O O O O O Hf O O O Hf Hf Hf O Hf Hf O O O Hf O O O Hf O O O Hf O Hf O Hf O O O Yb Lu O Lu Yb O Lu Yb O O Lu O O O O O Yb O", "tags": "11101010110011101010101001111111010100000111000000000001100111001111000111221212221211212222211111112212122121221211212111211122221221122111212211111111111111111111", "positions_angstrom": [[2.664, 6.08, 11.466], [7.728, 8.031, 9.88], [9.833, 1.143, 11.913], [5.884, 2.443, 5.544], [10.162, 0.72, 10.341], [0.564, 1.267, 5.458], [7.203, 1.76, 11.958], [8.22, 1.629, 8.344], [8.905, 5.856, 9.134], [3.764, 5.5, 10.398], [4.979, 0.571, 7.309], [3.121, 4.092, 7.726], [5.741, 10.03, 12.125], [0.349, 9.85, 9.707], [9.656, 6.096, 15.007], [8.508, 2.124, 5.304], [8.796, 8.545, 12.268], [9.2, 8.319, 5.921], [1.348, 8.663, 9.047], [8.0, 7.351, 5.315], [5.7, 0.917, 9.9], [5.835, 0.018, 8.562], [5.842, 8.759, 13.103], [1.862, 1.843, 8.821], [3.276, 1.653, 5.675], [4.275, 7.964, 9.03], [8.693, 1.282, 9.852], [3.056, 5.048, 9.026], [0.184, 5.247, 11.087], [1.101, 6.553, 11.272], [8.718, 3.597, 10.724], [0.866, 7.386, 9.912], [7.012, 6.582, 7.592], [9.139, 5.149, 10.582], [3.934, 6.487, 6.213], [2.939, 8.818, 9.442], [9.583, 1.3, 7.54], [5.411, 6.386, 5.519], [4.66, 1.943, 6.493], [0.157, 7.94, 5.272], [6.974, 6.236, 5.99], [4.45, 8.247, 13.8], [3.131, 2.032, 9.825], [8.671, 2.448, 11.914], [1.915, 0.639, 7.729], [9.534, 1.0, 5.937], [1.792, 3.168, 7.858], [2.84, 7.321, 5.354], [8.152, 7.243, 8.552], [7.395, 0.229, 8.156], [2.162, 9.77, 5.468], [4.149, 7.168, 7.655], [7.429, 4.682, 5.672], [3.195, 5.057, 6.438], [1.643, 8.293, 5.851], [4.574, 1.816, 12.039], [4.674, 6.806, 10.104], [9.048, 9.944, 5.67], [7.467, 2.858, 7.586], [8.266, 6.027, 11.627], [4.404, 4.152, 10.987], [5.856, 1.003, 11.518], [4.41, 3.12, 7.583], [1.981, 0.748, 6.084], [3.542, 2.754, 11.245], [0.626, 1.88, 9.806], [5.476, 9.002, 8.858], [2.281, 3.082, 12.166], [7.337, 3.072, 5.978], [9.196, 7.953, 7.524], [1.437, 8.235, 7.448], [7.808, 7.593, 11.471], [0.428, 3.295, 15.362], [0.623, 1.268, 19.371], [1.982, 0.938, 23.03], [0.23, 7.336, 23.454], [7.869, 6.044, 18.602], [1.985, 10.184, 21.445], [1.669, 1.163, 14.502], [5.483, 10.192, 21.442], [8.981, 0.939, 23.028], [5.482, 7.665, 21.643], [9.296, 0.481, 19.567], [5.482, 0.942, 23.026], [7.146, 3.629, 19.828], [6.716, 9.117, 14.434], [5.482, 2.415, 21.636], [3.811, 2.692, 16.915], [7.233, 8.778, 21.926], [7.233, 4.896, 23.399], [5.482, 6.191, 23.03], [0.234, 3.524, 21.928], [3.733, 4.895, 23.402], [9.731, 4.35, 17.27], [6.012, 5.736, 17.655], [5.227, 8.885, 15.826], [3.775, 6.166, 18.928], [1.77, 7.606, 15.661], [2.238, 5.14, 14.53], [3.53, 9.705, 16.038], [0.232, 4.894, 23.399], [8.983, 7.66, 21.633], [8.789, 9.881, 18.042], [7.235, 7.338, 23.452], [6.138, 9.67, 17.38], [7.233, 3.528, 21.925], [1.982, 7.657, 21.639], [7.167, 8.691, 19.863], [3.731, 8.776, 21.929], [0.455, 2.549, 17.59], [7.233, 10.146, 23.4], [0.231, 10.144, 23.396], [4.875, 7.187, 16.737], [1.982, 2.407, 21.638], [3.824, 2.954, 15.052], [3.716, 8.98, 19.603], [3.73, 7.337, 23.458], [5.482, 2.59, 19.337], [8.983, 2.41, 21.638], [8.981, 2.253, 18.443], [3.657, 3.477, 19.872], [2.297, 4.983, 19.307], [3.732, 3.528, 21.927], [2.102, 3.102, 14.151], [6.952, 0.95, 19.439], [2.315, 10.654, 19.287], [1.982, 6.188, 23.031], [5.482, 4.943, 21.444], [3.732, 2.087, 23.454], [3.734, 10.146, 23.403], [1.497, 10.194, 15.947], [7.231, 2.089, 23.451], [8.98, 10.188, 21.442], [1.624, 9.464, 17.88], [5.611, 9.897, 19.331], [8.983, 4.937, 21.441], [0.232, 2.085, 23.457], [-0.073, 9.672, 14.786], [8.891, 4.298, 19.123], [-0.042, 9.107, 19.914], [8.982, 6.19, 23.025], [0.294, 3.926, 19.723], [0.233, 8.774, 21.925], [1.984, 4.936, 21.446], [6.839, 5.184, 16.051], [0.941, 7.371, 12.664], [8.574, 4.193, 15.312], [7.509, 0.969, 17.148], [8.209, 2.066, 15.576], [0.836, 5.562, 16.18], [2.841, 7.717, 17.788], [2.141, 3.953, 17.494], [9.817, 7.919, 13.968], [2.695, 7.015, 13.893], [6.347, 7.538, 12.18], [5.048, 4.072, 17.892], [9.907, 1.332, 14.519], [-0.007, 0.95, 16.579], [4.193, 0.95, 19.448], [1.182, 6.394, 18.241], [5.538, 1.792, 17.388], [2.377, 1.388, 17.442], [8.958, 7.973, 18.974], [9.052, 3.118, 13.314]]}, "run_times": ["melt and quench of 2 cells with the learned potential PET-MAD, 64 runs (164 atoms): 2,031 to 5,452 s each on 4 vCPUs (AMD EPYC, Intel Xeon).", "r²SCAN relaxation in VASP, 128 runs (164 atoms): 2,058 to 8,592 s each on 16 vCPUs (AMD EPYC, Intel Xeon).", "HSE06 single point in VASP, 4 runs (164 atoms): 1,301 to 2,022 s each on 16 vCPUs (AMD EPYC, Intel Xeon)."]}